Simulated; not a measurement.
{"formula": "ScGeTe4", "space_group": "Cmc2_1", "property": "orbital make-up of the electronic states", "method": {"name": "r²SCAN+rVV10, with Löwdin's projections of the states", "program": "our DFT code", "known_error": "In our tests on 61 crystals, our DFT code and VASP agreed within 0.05 eV on a centre and 1 point on a share nine times in ten, but another choice of orbitals often changes a share by 10 to 60% of itself, and typically moves a centre by 0.1 eV, or by 0.3 for an early metal's d and 0.7 for a metal's p."}, "notes": ["Our DFT code projects the states on free atoms' orbitals, made orthogonal by Löwdin's method, and our own script averages over energy, so counts and shares are approximate.", "A shell's centre is the mean energy of the middle 80% of its filled states, over all its element's atoms, and its marks are the means around their 10% and 90% points. Its count includes its share of the bonds, so a formally empty shell has one too.", "Energies are from the Fermi level, and states are counted down to −17 eV. A shell may have gaps between its marks, so its centre is a mean and needn't be a level. Weight in a distant band can pull a mark far out, and the centre too.", "Densities of states are of both spins, and are converged to about 5%, except beside narrow peaks and in dips. Those at the Fermi level are averaged over about 0.1 eV, so beside a steep edge they take in its tail.", "The rest of the states lies in shells that aren't named, such as most elements' outer s, or in no orbital, as between the atoms. Most metals' empty p shells aren't projected on, so their neighbours' counts and shares take in part of that weight.", "The d shell of Sc is wide enough to take in part of the neighbours' states, so its weight in the filled states and at the Fermi level can be too high.", "These states are calculated without spin–orbit coupling, which would split Te 5p."], "structure": {"cell": {"a": 3.92, "b": 16.217, "c": 11.223}, "sites": [["Sc", "4a", 0, 0.158, 0], ["Ge", "4a", 0, 0.2724, 0.2126], ["Te", "4a", 0, 0.1163, 0.7419], ["Te", "4a", 0, 0.2145, 0.4358], ["Te", "4a", 0, 0.3994, 0.6977], ["Te", "4a", 0, 0.4813, 0.4872]], "relaxed_in": "r²SCAN+rVV10", "starting_structure": "a calculated one from the Alexandria database"}, "values": {"filled_shells": {"Sc 3d": {"electrons_per_atom": 1.8, "centre_eV": -1.79, "lower_mark_eV": null, "upper_mark_eV": -0.4}, "Ge 4s": {"electrons_per_atom": 1.7, "centre_eV": -7.78, "lower_mark_eV": -12.0, "upper_mark_eV": -2.2}, "Ge 4p": {"electrons_per_atom": 2.4, "centre_eV": null, "lower_mark_eV": null, "upper_mark_eV": -1.0}, "Te 5s": {"electrons_per_atom": 1.8, "centre_eV": -10.83, "lower_mark_eV": -12.6, "upper_mark_eV": -6.6}, "Te 5p": {"electrons_per_atom": 4.2, "centre_eV": -2.41, "lower_mark_eV": -5.1, "upper_mark_eV": -0.6}}, "states_at_the_fermi_level_per_eV_per_atom": 0.29, "mean_states_per_eV_per_atom_in_ranges_from_the_fermi_level": {"−1.5 to 0 eV": 0.77, "−0.3 to 0 eV": 0.44, "0 to 0.3 eV": 0.26, "0 to 1.5 eV": 0.13}, "shares_at_the_fermi_level_percent": {"Te 5p": 71, "Sc 3d": 14, "Ge 4p": 7, "Ge 4s": 5, "Te 5s": 1, "the rest": 2}, "states_at_the_fermi_level_per_eV_per_atom_of_its_element": {"Sc 3d": 0.25, "Ge 4s": 0.078, "Ge 4p": 0.12, "Te 5s": 0.004, "Te 5p": 0.31}}, "ground_state": {"method": "r²SCAN+rVV10", "program": "our DFT code", "energy_above_hull_meV_per_atom": 52, "magnetic_order": "none"}, "notes_on_the_results": {"notes": ["Part of Ge 4p lies far down, among the s bands, which pull its lower mark down to −10.6 eV, and can pull its centre too, which comes out at −3.60 eV, so neither is given as a value.", "Part of Sc 3d lies far down, among the s bands, which pull its lower mark down to −7.0 eV, so that isn't given as a value.", "Within 1.5 eV of the Fermi level the density of states, per eV and atom and averaged over about 0.1 eV, is highest (1.02) at the lower end of that range. Unaveraged, it is under 0.002, as in a gap or a very light band, from about +0.83 to +1.28 eV."]}, "run_times": {"this_property": ["Our DFT code, r²SCAN+rVV10 single point with density of states (12 atoms, 324 k-points, 1,734-point k-mesh for the density of states): 2.6 min on 16 vCPUs (AMD EPYC)."]}}